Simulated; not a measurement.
{"formula": "Mg2HfPd3", "space_group": "P4/mmm", "property": "plasma frequency and Fermi velocity", "method": {"name": "r²SCAN", "program": "The DFT code and BoltzTraP2 26.3.1", "known_error": "In our tests on 28 metals, its plasma frequencies missed the measured ones by 13% in the median and were mostly too high, most of all in the magnets Fe and FeSn, at 1.7 and 2.6 times the measured."}, "notes": ["BoltzTraP2 interpolated the bands from 192 irreducible k-points. The sums over the Fermi surface are at 300 K, without spin–orbit coupling. The plasma frequency is Drude's, unscreened. All electrons are taken to have one mean free path λ, which isn't calculated. Correlations that make electrons heavier are left out."], "structure": {"cell": {"a": 3.251, "c": 9.553}, "sites": [["Mg", "2g", 0, 0, 0.3408], ["Hf", "1a", 0, 0, 0], ["Pd", "1d", 0.5, 0.5, 0.5], ["Pd", "2h", 0.5, 0.5, 0.1663]], "relaxed_in": "r²SCAN", "starting_structure": "a calculated one from the Alexandria database"}, "values": {"plasma_frequency_eV": 5.97, "rms_fermi_velocity_1e5_m_per_s": 6.98, "resistivity_times_mean_free_path_1e-16_ohm_m2": 10.0, "lowest_plasma_frequency_eV": 5.78, "highest_plasma_frequency_eV": 6.34, "resistivity_times_mean_free_path_along_best_axis_1e-16_ohm_m2": 8.48, "resistivity_times_mean_free_path_along_worst_axis_1e-16_ohm_m2": 11.0}, "ground_state": {"method": "r²SCAN", "program": "dft", "energy_above_hull_meV_per_atom": 18, "magnetic_order": "none"}, "notes_on_the_results": {"notes": ["The plasma frequency is 5.78 eV in the ab plane and 6.34 along c, with a root mean square of 5.97. On their own k-mesh, these sums have 0.47 states per eV and atom at the Fermi level.", "The resistivity times λ is 11.0 × 10⁻¹⁶ Ω m² in the ab plane and 8.48 along c, with a harmonic mean of 10.0.", "The remaining notes are on the crystal's structure and ground state.", "The crystal lies 18 meV per atom above another structure of this formula, one built by analogy with a form of Mg₂Pd₃Zn, in space group Cmmm."]}, "run_times": {"this_property": ["r²SCAN single point with band energies, 3 runs (6 atoms, 432 k-points): from 10 s (bands at 84 k-points) to 24 s (bands at 320 k-points) on 4 vCPUs (AMD EPYC), summing to 47 s.", "BoltzTraP2, band interpolation and Boltzmann transport, 2 runs (6 atoms): 15 s (4 bands, 84 irreducible k-points) and 19 s (5 bands, 192 irreducible k-points) on 4 vCPUs (AMD EPYC).", "Together these used 5.4 vCPU-minutes."]}}